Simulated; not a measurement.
{"formula": "Ti2Nb5Rh", "space_group": "Pbam", "property": "relaxed structure and formation energy", "method": {"name": "r²SCAN", "program": "dft", "known_error": "On alloys and other crystals with few anions or none in our tests, it missed measured formation enthalpies by 0.05 eV per atom and volumes by 1.5% on average. Its competing phases and elements may have used any of our builds. Put on one zero, their energies agreed within 0.13 meV per atom in nine of ten, but about one magnetic run in fifty ended in another state."}, "notes": ["A learned potential took the relaxation's first steps, and DFT finished it. No distortion of lower symmetry was looked for, except any that an order of spins or orbitals brings, so the crystal may be unstable against one.", "The hull is built from a list of measured and predicted phases of these elements, in the same method. Most of those were relaxed by a learned potential and then loosely by DFT, which in a few left the potential's cell as it was.", "In our tests the cohesive energies of 22 transition metals missed by 0.4 eV per atom on average, and a compound carries its elements' errors in proportion.", "The states at the Fermi level are averaged over about 0.1 eV.", "A label such as Nb1 counts that element's sites, in the structure's order.", "The formation energy is relative to ω-Ti (lower in r²SCAN than its usual form), bcc Nb and fcc Rh.", "Our list of phases has no other structure of this formula, so none was compared."], "values": {"formation_energy_eV_per_atom": -0.183, "energy_above_hull_meV_per_atom": 67, "cohesive_energy_eV_per_atom": 6.05, "band_gap_eV": 0.0, "states_at_fermi_level_per_eV_per_atom": 1.19, "unenhanced_sommerfeld_coefficient_mJ_per_K2_per_mol_of_atoms": 2.8, "density_g_per_cm3": 8.08, "volume_Å3_per_atom": 17.05, "magnetic_order": "none", "dimensions_of_bonding": 3, "is_polar": false, "nearest_neighbours_Å": {"Ti–Rh": 2.69, "Nb–Nb": 2.77}, "neighbours": {"Ti": "2 Rh at 2.69 Å, 10 Nb at 2.84 to 3.34 Å and 2 Ti at 3.24 Å", "Nb1": "8 Nb (4 at 2.77, 2 at 3.24 and 2 at 3.26 Å), 4 Ti at 2.84 Å and 2 Rh at 3.23 Å", "Nb2": "8 Nb (6 at 2.77 to 2.84 and 2 at 3.24 Å), 2 Rh at 2.84 Å and 4 Ti at 3.17 to 3.34 Å", "Nb3": "9 Nb (4 at 2.78 to 2.84 and 5 at 3.23 to 3.26 Å), 4 Ti (2 at 2.85 and 2 at 2.86 Å) and 1 Rh at 3.26 Å", "Rh": "4 Ti at 2.69 Å, 8 Nb (4 at 2.84, 2 at 3.23 and 2 at 3.26 Å) and 2 Rh at 3.24 Å"}, "lowest_mixture_of_other_formulas": [{"formula": "Nb", "share_of_atoms": 0.625}, {"formula": "Ti2Rh", "space_group": "I4/mmm", "share_of_atoms": 0.375, "formation_energy_eV_per_atom": -0.667, "structure_is_from": "the Materials Project"}], "energy_above_that_mixture_meV_per_atom": 67}, "structure": {"cell": {"a": 6.464, "b": 13.024, "c": 3.24}, "sites": [["Ti", "4g", 0.2312, 0.3811, 0], ["Nb", "2b", 0, 0, 0.5], ["Nb", "4g", 0.2408, 0.1247, 0], ["Nb", "4h", 0.0176, 0.7501, 0.5], ["Rh", "2d", 0, 0.5, 0.5]], "relaxed_in": "r²SCAN", "before_relaxation": {"source": "a calculated one from the Alexandria database", "space_group": "Pbam", "cell": {"a": 6.485, "b": 13.07, "c": 3.263}, "sites": [["Ti", "4g", 0.2348, 0.38, 0], ["Nb", "2b", 0, 0, 0.5], ["Nb", "4g", 0.2429, 0.1248, 0], ["Nb", "4h", 0.0146, 0.7502, 0.5], ["Rh", "2d", 0, 0.5, 0.5]]}}, "notes_on_the_results": {"notes": ["No lower state came from starting with parallel or opposed spins."]}, "run_times": {"relaxation_and_ground_state": ["The learned potential PET-MAD, first guess at the structure, which DFT may not use (16 atoms): 10 s on 4 vCPUs (AMD EPYC).", "r²SCAN single point, 4 runs (16 atoms): from 26 s (112 k-points, light settings) to 46 s (36 k-points, spin-polarised) on 4 vCPUs (Intel Xeon), summing to 2.3 min.", "r²SCAN single point, 18 runs: from 10 s to 36 s (both of those: 16 atoms, 112 k-points, spin-polarised, light settings) on 16 vCPUs, summing to 6.8 min.", "r²SCAN relaxation, 2 runs (16 atoms): 26 s (128 k-points, 6 steps) and 28 s (324 k-points, 4 steps) on 16 vCPUs (Intel Xeon).", "r²SCAN single point with band energies (16 atoms, 180 k-points, bands at 170 k-points): 25 s on 16 vCPUs (Intel Xeon).", "Together these used 2.3 vCPU-hours."]}}